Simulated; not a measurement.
{"formula": "TiMoP2", "space_group": "P-3m1", "property": "orbital make-up of the electronic states", "method": {"name": "r²SCAN, with Löwdin's projections of the states", "program": "our DFT code", "known_error": "In our tests on 61 crystals, our DFT code and VASP agreed within 0.05 eV on a centre and 1 point on a share nine times in ten, but another choice of orbitals often changes a share by 10 to 60% of itself, and typically moves a centre by 0.1 eV, or by 0.3 for an early metal's d and 0.7 for a metal's p."}, "notes": ["Our DFT code projects the states on free atoms' orbitals, made orthogonal by Löwdin's method, and our own script averages over energy, so counts and shares are approximate.", "A shell's centre is the mean energy of the middle 80% of its filled states, over all its element's atoms, and its marks are the means around their 10% and 90% points. Its count includes its share of the bonds, so a formally empty shell has one too.", "Energies are from the Fermi level, and states are counted down to −17 eV. A shell may have gaps between its marks, so its centre is a mean and needn't be a level. Weight in a distant band can pull a mark far out, and the centre too.", "Densities of states are of both spins, and are converged to about 5%, except beside narrow peaks and in dips. Those at the Fermi level are averaged over about 0.1 eV, so beside a steep edge they take in its tail.", "The rest of the states lies in shells that aren't named, such as most elements' outer s, or in no orbital, as between the atoms. Most metals' empty p shells aren't projected on, so their neighbours' counts and shares take in part of that weight."], "caution": "The crystal's structure or ground state is in some doubt; see the notes after the results.", "values": {"filled_shells": {"Ti 3d": {"electrons_per_atom": 3.1, "centre_eV": -2.18, "lower_mark_eV": -6.6, "upper_mark_eV": -0.3}, "Mo 4d": {"electrons_per_atom": 5.4, "centre_eV": -3.12, "lower_mark_eV": -7.5, "upper_mark_eV": -0.6}, "P 3p": {"electrons_per_atom": 3.6, "centre_eV": -4.11, "lower_mark_eV": -6.1, "upper_mark_eV": -1.8}}, "states_at_the_fermi_level_per_eV_per_atom": 0.45, "mean_states_per_eV_per_atom_in_ranges_from_the_fermi_level": {"−1.5 to 0 eV": 0.66, "−0.3 to 0 eV": 0.46, "0 to 0.3 eV": 0.47, "0 to 1.5 eV": 0.5}, "shares_at_the_fermi_level_percent": {"Ti 3d": 48, "Mo 4d": 35, "P 3p": 11, "the rest": 5}, "states_at_the_fermi_level_per_eV_per_atom_of_its_element": {"Ti 3d": 0.87, "Mo 4d": 0.64, "P 3p": 0.1}}, "structure": {"cell": {"a": 3.247, "c": 6.474}, "sites": [["Ti", "1a", 0, 0, 0], ["Mo", "1b", 0, 0, 0.5], ["P", "2d", "1/3", "2/3", 0.2511]], "relaxed_in": "r²SCAN", "starting_structure": "a calculated one from the Alexandria database"}, "ground_state": {"method": "r²SCAN", "program": "our DFT code", "energy_above_hull_meV_per_atom": 92, "magnetic_order": "none"}, "notes_on_the_results": {"notes": ["Within 1.5 eV of the Fermi level the density of states, per eV and atom and averaged over about 0.1 eV, is highest (1.06) at −0.60 eV. It stays above half of that from −1.38 to −0.28 eV. Within 1.5 eV of the Fermi level it is lowest (0.34) at +0.75 eV.", "The remaining notes are on the crystal's structure and ground state.", "Another structure of this formula, one built by analogy with a form of TiWP₂, in space group Imm2, lies 60 meV per atom below the crystal."]}, "run_times": {"this_property": ["Our DFT code, r²SCAN single point with density of states (4 atoms, 1,014 k-points, 5,290-point k-mesh for the density of states): 26 s on 4 vCPUs (Intel Xeon)."]}}